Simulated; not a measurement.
{"material": "amorphous Hf₂Sc₂O₇ on 4H-SiC", "family": "amorphous insulators on GaN and silicon carbide", "design": {"channel": "4H-SiC", "host": "Sc", "guest": "Hf", "share": 0.5, "nitrogen": 0}, "what": "one periodic stack of amorphous Hf₂Sc₂O₇ and 4H-SiC(0001), with two interfaces", "formula": "Hf18Sc18C120H24O75Si120", "method": "Quenched from the melt with the learned potential PET-MAD, and partly relaxed in r²SCAN with the channel's inner planes held. The barriers use this stack's line-up, HSE06 edges for the channel, and dielectric-dependent PBE0 edges for the vibrating glass. The channel is two mirrored halves, whose backs are capped with hydrogen and face each other across a gap.", "check_against_measurements": {"summary": "Barriers for holes were compared with 18 photoemission values from three groups, mostly of simple oxides on GaN. A change of insulator within one group's values was 0.63 eV off, against 1.03 eV for predicting no change, but among the metal oxides alone it was hardly better than predicting no change. Barriers for electrons failed the same check (1.6 eV off, no better than no change), and oxynitrides, the interface's own dipole and the other properties are unchecked.", "properties": {"barrier for holes": {"bar": "missed, with an error in a change of 0.63 eV, where 0.5 was allowed and predicting no change gives 1.03", "least_change_taken_as_resolved": "0.65 eV"}}, "failed": {"barrier for electrons": "an error in a change of 1.63 eV, against a bar of 0.50 and 1.60 for predicting no change"}}, "known_limit": "Against 12 measured cases on GaN and SiC, ten of this method's conduction edges were within about 0.8 eV, as often high as low. MgO's was about 3 eV too low, and that of an oxide of Al and Ti 1.5 eV too high. So a change in the barrier for electrons between insulators was no better than predicting none.", "caveats": ["By our own rule, a cell is partly crystallised if its cations' strongest Bragg peak is over half a perfect crystal's. Glassy ones have 0.15 to 0.4 of it, and some lie between.", "The hybrid's gaps of these glasses can miss those of real films by about 2 eV either way. Silica's is 9.9 eV against a measured 8.9 (Afanas'ev and Stesmans, 2000), and MgO's barriers on GaN are 2.3 eV for holes and 0.1 for electrons, against a measured 1.2 and 2.8 (Supardan and colleagues, 2019)."], "against_photoemission": "This very pair wasn't compared. In the check's Al₂Hf₂O₇ on 4H-SiC, the insulator's conduction edge over the channel's valence edge is 0.24 eV below one group's measured value, and the barrier for holes is 1.01 eV above one group's measured value. In the check's HfO₂ on 4H-SiC, the insulator's conduction edge over the channel's valence edge is 0.23 eV above one group's measured value, and the barrier for holes is 0.57 eV above one group's measured value. This design may miss by another amount.", "quench_ps": 14.4, "partly_crystallised": false, "strongest_bragg_peak_of_the_cations": 0.308, "barriers_ev": {"electrons": 0.789, "holes": 2.154}, "r2scan_gap_at_one_k_point_ev": 2.385, "largest_force_left_ev_angstrom": 0.087, "structure_from_learned_potential": {"lattice_angstrom": [[9.228, 5.328, 0.0], [-9.228, 5.328, 0.0], [0.0, 0.0, 43.665]], "sites_fractional": [["Si", 0.0048, 0.505, 0.6263], ["Si", 0.1663, 0.8358, 0.6283], ["Si", 0.9998, 0.0024, 0.629], ["Si", 0.1644, 0.3309, 0.6286], ["Si", 0.3338, 0.672, 0.6261], ["Si", 0.3368, 0.1694, 0.6296], ["Si", 0.5004, 0.5026, 0.6284], ["Si", 0.6667, 0.8329, 0.63], ["Si", 0.4979, 0.001, 0.6282], ["Si", 0.672, 0.3385, 0.6274], ["Si", 0.8351, 0.6675, 0.6278], ["Si", 0.8337, 0.1688, 0.6288], ["C", 0.1682, 0.6708, 0.6122], ["C", 0.3338, 0.0026, 0.6137], ["C", 0.1685, 0.1676, 0.6143], ["C", 0.3321, 0.5004, 0.6144], ["C", 0.5032, 0.8367, 0.6136], ["C", 0.5028, 0.3371, 0.6142], ["C", 0.6668, 0.6681, 0.6139], ["C", 0.8318, 0.0011, 0.6147], ["C", 0.6671, 0.1679, 0.6142], ["C", 0.8366, 0.503, 0.6126], ["C", 0.9997, 0.8358, 0.6141], ["C", 0.9999, 0.3332, 0.6136], ["Si", 0.1669, 0.6676, 0.5695], ["Si", 0.3333, 0.0006, 0.5704], ["Si", 0.167, 0.1666, 0.5706], ["Si", 0.333, 0.4996, 0.5703], ["Si", 0.501, 0.8343, 0.5702], ["Si", 0.5004, 0.3341, 0.5704], ["Si", 0.6665, 0.667, 0.5704], ["Si", 0.8327, 0.0, 0.5707], ["Si", 0.6667, 0.1666, 0.5704], ["Si", 0.8337, 0.5006, 0.5697], ["Si", 0.9999, 0.834, 0.5705], ["Si", 0.9998, 0.3327, 0.5701], ["C", 0.1667, 0.5, 0.5556], ["C", 0.3333, 0.8333, 0.5556], ["C", 0.1667, 1.0, 0.5556], ["C", 0.3333, 0.3333, 0.5556], ["C", 0.5, 0.6667, 0.5556], ["C", 0.5, 0.1667, 0.5556], ["C", 0.6667, 0.5, 0.5556], ["C", 0.8333, 0.8333, 0.5556], ["C", 0.6667, 1.0, 0.5556], ["C", 0.8333, 0.3333, 0.5556], ["C", 0.0, 0.6667, 0.5556], ["C", 0.0, 0.1667, 0.5556], ["Si", 0.1667, 0.5, 0.5123], ["Si", 0.3333, 0.8333, 0.5123], ["Si", 0.1667, 1.0, 0.5123], ["Si", 0.3333, 0.3333, 0.5123], ["Si", 0.5, 0.6667, 0.5123], ["Si", 0.5, 0.1667, 0.5123], ["Si", 0.6667, 0.5, 0.5123], ["Si", 0.8333, 0.8333, 0.5123], ["Si", 0.6667, 1.0, 0.5123], ["Si", 0.8333, 0.3333, 0.5123], ["Si", 0.0, 0.6667, 0.5123], ["Si", 0.0, 0.1667, 0.5123], ["C", 0.1667, 0.6667, 0.4978], ["C", 0.3333, 0.0, 0.4978], ["C", 0.1667, 0.1667, 0.4978], ["C", 0.3333, 0.5, 0.4978], ["C", 0.5, 0.8333, 0.4978], ["C", 0.5, 0.3333, 0.4978], ["C", 0.6667, 0.6667, 0.4978], ["C", 0.8333, 0.0, 0.4978], ["C", 0.6667, 0.1667, 0.4978], ["C", 0.8333, 0.5, 0.4978], ["C", 0.0, 0.8333, 0.4978], ["C", 0.0, 0.3333, 0.4978], ["Si", 0.1667, 0.6667, 0.4546], ["Si", 0.3333, 0.0, 0.4546], ["Si", 0.1667, 0.1667, 0.4546], ["Si", 0.3333, 0.5, 0.4546], ["Si", 0.5, 0.8333, 0.4546], ["Si", 0.5, 0.3333, 0.4546], ["Si", 0.6667, 0.6667, 0.4546], ["Si", 0.8333, 0.0, 0.4546], ["Si", 0.6667, 0.1667, 0.4546], ["Si", 0.8333, 0.5, 0.4546], ["Si", 0.0, 0.8333, 0.4546], ["Si", 0.0, 0.3333, 0.4546], ["C", 1.0, 0.5, 0.4403], ["C", 0.1667, 0.8333, 0.4403], ["C", 0.0, 0.0, 0.4403], ["C", 0.1667, 0.3333, 0.4403], ["C", 0.3333, 0.6667, 0.4403], ["C", 0.3333, 0.1667, 0.4403], ["C", 0.5, 0.5, 0.4403], ["C", 0.6667, 0.8333, 0.4403], ["C", 0.5, 1.0, 0.4403], ["C", 0.6667, 0.3333, 0.4403], ["C", 0.8333, 0.6667, 0.4403], ["C", 0.8333, 0.1667, 0.4403], ["Si", 1.0, 0.5, 0.3969], ["Si", 0.1667, 0.8333, 0.3969], ["Si", 0.0, 0.0, 0.3969], ["Si", 0.1667, 0.3333, 0.3969], ["Si", 0.3333, 0.6667, 0.3969], ["Si", 0.3333, 0.1667, 0.3969], ["Si", 0.5, 0.5, 0.3969], ["Si", 0.6667, 0.8333, 0.3969], ["Si", 0.5, 1.0, 0.3969], ["Si", 0.6667, 0.3333, 0.3969], ["Si", 0.8333, 0.6667, 0.3969], ["Si", 0.8333, 0.1667, 0.3969], ["C", 0.1667, 0.6667, 0.3825], ["C", 0.3333, 0.0, 0.3825], ["C", 0.1667, 0.1667, 0.3825], ["C", 0.3333, 0.5, 0.3825], ["C", 0.5, 0.8333, 0.3825], ["C", 0.5, 0.3333, 0.3825], ["C", 0.6667, 0.6667, 0.3825], ["C", 0.8333, 0.0, 0.3825], ["C", 0.6667, 0.1667, 0.3825], ["C", 0.8333, 0.5, 0.3825], ["C", 0.0, 0.8333, 0.3825], ["C", 0.0, 0.3333, 0.3825], ["H", 0.1667, 0.6667, 0.358], ["H", 0.3333, 0.0, 0.358], ["H", 0.1667, 0.1667, 0.358], ["H", 0.3333, 0.5, 0.358], ["H", 0.5, 0.8333, 0.358], ["H", 0.5, 0.3333, 0.358], ["H", 0.6667, 0.6667, 0.358], ["H", 0.8333, 0.0, 0.358], ["H", 0.6667, 0.1667, 0.358], ["H", 0.8333, 0.5, 0.358], ["H", 0.0, 0.8333, 0.358], ["H", 0.0, 0.3333, 0.358], ["Si", 0.0001, 0.5027, 0.0002], ["Si", 0.1629, 0.8323, 0.0009], ["Si", 0.9981, 0.0013, 0.9998], ["Si", 0.1677, 0.336, 0.9996], ["Si", 0.332, 0.6668, 0.0005], ["Si", 0.3316, 0.167, 0.0008], ["Si", 0.4992, 0.4997, 1.0], ["Si", 0.6649, 0.8329, 0.9992], ["Si", 0.4966, 0.9999, 0.0004], ["Si", 0.6659, 0.3334, 0.9998], ["Si", 0.8297, 0.6666, 0.0006], ["Si", 0.8305, 0.1648, 0.9997], ["C", 0.166, 0.6672, 0.0149], ["C", 0.3304, 0.9993, 0.0145], ["C", 0.1652, 0.1682, 0.0142], ["C", 0.3335, 0.501, 0.0145], ["C", 0.4988, 0.8337, 0.0139], ["C", 0.4993, 0.3336, 0.0144], ["C", 0.6643, 0.6668, 0.0143], ["C", 0.8309, 0.9993, 0.0143], ["C", 0.6648, 0.166, 0.0144], ["C", 0.8329, 0.5009, 0.0142], ["C", 0.9971, 0.8335, 0.0144], ["C", 0.9987, 0.3338, 0.0132], ["Si", 0.1665, 0.6667, 0.0579], ["Si", 0.3329, 0.9999, 0.0578], ["Si", 0.1663, 0.1671, 0.0576], ["Si", 0.3335, 0.5001, 0.0577], ["Si", 0.5001, 0.8335, 0.0575], ["Si", 0.5, 0.3335, 0.0576], ["Si", 0.6662, 0.6668, 0.0576], ["Si", 0.8327, 0.9998, 0.0575], ["Si", 0.6664, 0.1664, 0.0576], ["Si", 0.8333, 0.5001, 0.0576], ["Si", 0.9993, 0.8334, 0.0577], ["Si", 0.9997, 0.3333, 0.0573], ["C", 0.1667, 0.5, 0.072], ["C", 0.3333, 0.8333, 0.072], ["C", 0.1667, 1.0, 0.072], ["C", 0.3333, 0.3333, 0.072], ["C", 0.5, 0.6667, 0.072], ["C", 0.5, 0.1667, 0.072], ["C", 0.6667, 0.5, 0.072], ["C", 0.8333, 0.8333, 0.072], ["C", 0.6667, 1.0, 0.072], ["C", 0.8333, 0.3333, 0.072], ["C", 0.0, 0.6667, 0.072], ["C", 0.0, 0.1667, 0.072], ["Si", 0.1667, 0.5, 0.1153], ["Si", 0.3333, 0.8333, 0.1153], ["Si", 0.1667, 1.0, 0.1153], ["Si", 0.3333, 0.3333, 0.1153], ["Si", 0.5, 0.6667, 0.1153], ["Si", 0.5, 0.1667, 0.1153], ["Si", 0.6667, 0.5, 0.1153], ["Si", 0.8333, 0.8333, 0.1153], ["Si", 0.6667, 1.0, 0.1153], ["Si", 0.8333, 0.3333, 0.1153], ["Si", 0.0, 0.6667, 0.1153], ["Si", 0.0, 0.1667, 0.1153], ["C", 0.1667, 0.6667, 0.1298], ["C", 0.3333, 0.0, 0.1298], ["C", 0.1667, 0.1667, 0.1298], ["C", 0.3333, 0.5, 0.1298], ["C", 0.5, 0.8333, 0.1298], ["C", 0.5, 0.3333, 0.1298], ["C", 0.6667, 0.6667, 0.1298], ["C", 0.8333, 0.0, 0.1298], ["C", 0.6667, 0.1667, 0.1298], ["C", 0.8333, 0.5, 0.1298], ["C", 0.0, 0.8333, 0.1298], ["C", 0.0, 0.3333, 0.1298], ["Si", 0.1667, 0.6667, 0.173], ["Si", 0.3333, 0.0, 0.173], ["Si", 0.1667, 0.1667, 0.173], ["Si", 0.3333, 0.5, 0.173], ["Si", 0.5, 0.8333, 0.173], ["Si", 0.5, 0.3333, 0.173], ["Si", 0.6667, 0.6667, 0.173], ["Si", 0.8333, 0.0, 0.173], ["Si", 0.6667, 0.1667, 0.173], ["Si", 0.8333, 0.5, 0.173], ["Si", 0.0, 0.8333, 0.173], ["Si", 0.0, 0.3333, 0.173], ["C", 1.0, 0.5, 0.1873], ["C", 0.1667, 0.8333, 0.1873], ["C", 0.0, 0.0, 0.1873], ["C", 0.1667, 0.3333, 0.1873], ["C", 0.3333, 0.6667, 0.1873], ["C", 0.3333, 0.1667, 0.1873], ["C", 0.5, 0.5, 0.1873], ["C", 0.6667, 0.8333, 0.1873], ["C", 0.5, 1.0, 0.1873], ["C", 0.6667, 0.3333, 0.1873], ["C", 0.8333, 0.6667, 0.1873], ["C", 0.8333, 0.1667, 0.1873], ["Si", 1.0, 0.5, 0.2306], ["Si", 0.1667, 0.8333, 0.2306], ["Si", 0.0, 0.0, 0.2306], ["Si", 0.1667, 0.3333, 0.2306], ["Si", 0.3333, 0.6667, 0.2306], ["Si", 0.3333, 0.1667, 0.2306], ["Si", 0.5, 0.5, 0.2306], ["Si", 0.6667, 0.8333, 0.2306], ["Si", 0.5, 1.0, 0.2306], ["Si", 0.6667, 0.3333, 0.2306], ["Si", 0.8333, 0.6667, 0.2306], ["Si", 0.8333, 0.1667, 0.2306], ["C", 0.1667, 0.6667, 0.2451], ["C", 0.3333, 0.0, 0.2451], ["C", 0.1667, 0.1667, 0.2451], ["C", 0.3333, 0.5, 0.2451], ["C", 0.5, 0.8333, 0.2451], ["C", 0.5, 0.3333, 0.2451], ["C", 0.6667, 0.6667, 0.2451], ["C", 0.8333, 0.0, 0.2451], ["C", 0.6667, 0.1667, 0.2451], ["C", 0.8333, 0.5, 0.2451], ["C", 0.0, 0.8333, 0.2451], ["C", 0.0, 0.3333, 0.2451], ["H", 0.1667, 0.6667, 0.2696], ["H", 0.3333, 0.0, 0.2696], ["H", 0.1667, 0.1667, 0.2696], ["H", 0.3333, 0.5, 0.2696], ["H", 0.5, 0.8333, 0.2696], ["H", 0.5, 0.3333, 0.2696], ["H", 0.6667, 0.6667, 0.2696], ["H", 0.8333, 0.0, 0.2696], ["H", 0.6667, 0.1667, 0.2696], ["H", 0.8333, 0.5, 0.2696], ["H", 0.0, 0.8333, 0.2696], ["H", 0.0, 0.3333, 0.2696], ["O", 0.3265, 0.4783, 0.7799], ["O", 0.6978, 0.2308, 0.7888], ["O", 0.5629, 0.6223, 0.8424], ["O", 0.0865, 0.0723, 0.7298], ["Sc", 0.9815, 0.6661, 0.9359], ["O", 0.276, 0.6809, 0.9044], ["Hf", 0.3565, 0.8233, 0.7616], ["Sc", 0.0066, 0.9816, 0.8125], ["O", 0.3335, 0.6798, 0.6637], ["O", 0.9955, 0.0161, 0.666], ["O", 0.0417, 0.3275, 0.7867], ["Hf", 0.7028, 0.8411, 0.753], ["O", 0.4054, 0.2188, 0.7379], ["O", 0.9029, 0.5119, 0.7288], ["O", 0.5224, 0.6781, 0.9101], ["Sc", 0.4955, 0.1859, 0.8068], ["Hf", 0.6839, 0.5488, 0.8153], ["O", 0.3661, 0.2869, 0.8382], ["O", 0.1049, 0.8248, 0.9028], ["Sc", 0.0457, 0.6877, 0.8104], ["O", 0.6495, 0.2405, 0.8939], ["Hf", 0.049, 0.307, 0.8722], ["O", 0.8279, 0.9942, 0.7899], ["O", 0.8217, 0.8213, 0.9101], ["O", 0.032, 0.1734, 0.8347], ["O", 0.5568, 0.3891, 0.7847], ["Hf", 0.2605, 0.8522, 0.8676], ["O", 0.2979, 0.1529, 0.9042], ["O", 0.6216, 0.4638, 0.7194], ["O", 0.198, 0.1399, 0.7914], ["Hf", 0.463, 0.2586, 0.8735], ["O", 0.9925, 0.4339, 0.9021], ["O", 0.7999, 0.0105, 0.722], ["O", 0.6628, 0.8291, 0.9614], ["Sc", 0.4541, 0.4441, 0.7483], ["O", 0.6784, 0.228, 0.7176], ["O", 0.4304, 0.0646, 0.8502], ["O", 0.4825, 0.9104, 0.7246], ["O", 0.4917, 0.9936, 0.6663], ["Hf", 0.6851, 0.6608, 0.6942], ["O", 0.009, 0.5064, 0.6635], ["O", 0.6691, 0.3284, 0.9628], ["O", 0.226, 0.4492, 0.847], ["O", 0.8217, 0.5877, 0.9033], ["O", 0.3713, 0.9992, 0.7827], ["Hf", 0.1566, 0.4651, 0.7514], ["Hf", 0.2274, 0.0469, 0.7534], ["O", 0.6379, 0.3631, 0.8426], ["Hf", 0.228, 0.3261, 0.8123], ["O", 0.7103, 0.0401, 0.838], ["Hf", 0.0061, 0.144, 0.6999], ["Sc", 0.6592, 0.1715, 0.9373], ["O", 0.6662, 0.9988, 0.9135], ["O", 0.1624, 0.6476, 0.7768], ["O", 0.1697, 0.8328, 0.6651], ["Sc", 0.6499, 0.0314, 0.6978], ["Sc", 0.3333, 0.3221, 0.9326], ["O", 0.836, 0.8616, 0.8434], ["Hf", 0.1661, 0.507, 0.9313], ["Hf", 0.8708, 0.3777, 0.6941], ["O", 0.1676, 0.6815, 0.8434], ["Sc", 0.5143, 0.264, 0.6965], ["O", 0.4727, 0.8179, 0.8563], ["Hf", 0.6399, 0.8295, 0.8234], ["Hf", 0.8501, 0.003, 0.9312], ["O", 0.4972, 0.5117, 0.6672], ["Sc", 0.8177, 0.4253, 0.8721], ["Sc", 0.3941, 0.6087, 0.8713], ["O", 0.0456, 0.8516, 0.7825], ["O", 0.9924, 0.0052, 0.9627], ["O", 0.5013, 0.4959, 0.9621], ["O", 0.5454, 0.6641, 0.7285], ["O", 0.4891, 0.9998, 0.9624], ["O", 0.2603, 0.6369, 0.722], ["O", 0.3555, 0.1811, 0.6666], ["O", 0.8271, 0.7653, 0.7301], ["O", 0.3274, 0.165, 0.9633], ["Sc", 0.591, 0.0341, 0.8725], ["O", 0.8213, 0.155, 0.9618], ["O", 0.6652, 0.823, 0.6682], ["Sc", 0.7193, 0.3836, 0.7552], ["O", 0.5314, 0.8319, 0.7833], ["O", 0.4064, 0.9571, 0.906], ["O", 0.8221, 0.6608, 0.9626], ["O", 0.2006, 0.8582, 0.7327], ["Sc", 0.4711, 0.819, 0.9301], ["Sc", 0.3163, 0.5136, 0.6887], ["O", 0.0142, 0.5202, 0.9621], ["O", 0.2375, 0.4055, 0.9039], ["O", 0.1519, 0.8276, 0.9632], ["O", 0.1043, 0.895, 0.8456], ["O", 0.8971, 0.325, 0.8461], ["O", 0.835, 0.1764, 0.668], ["O", 0.8686, 0.615, 0.8441], ["O", 0.1599, 0.3285, 0.6669], ["O", 0.5194, 0.4232, 0.9051], ["O", 0.8476, 0.5629, 0.7845], ["Hf", 0.9233, 0.7856, 0.8733], ["O", 0.3268, 0.6651, 0.9628], ["Sc", 0.2756, 0.994, 0.9327], ["Sc", 0.3034, 0.8163, 0.6925], ["Sc", 0.9762, 0.7159, 0.745], ["O", 0.6917, 0.7118, 0.7896], ["O", 0.2704, 0.3892, 0.7254], ["O", 0.9752, 0.1415, 0.9011], ["O", 0.8259, 0.659, 0.6652], ["Hf", 0.6545, 0.6153, 0.9271], ["Hf", 0.8506, 0.1917, 0.8072], ["O", 0.6877, 0.3438, 0.6651], ["O", 0.9987, 0.3234, 0.7195], ["O", 0.1821, 0.3536, 0.962]]}, "structure_after_r2scan": {"lattice_angstrom": [[9.228, 5.328, 0.0], [-9.228, 5.328, 0.0], [0.0, 0.0, 43.665]], "sites_fractional": [["Si", 0.0036, 0.503, 0.6262], ["Si", 0.1666, 0.8344, 0.6279], ["Si", 0.0003, 0.0014, 0.6284], ["Si", 0.1645, 0.3299, 0.6282], ["Si", 0.3329, 0.6697, 0.6259], ["Si", 0.3367, 0.1683, 0.629], ["Si", 0.5003, 0.5017, 0.6279], ["Si", 0.6667, 0.8316, 0.6296], ["Si", 0.4974, 0.9997, 0.6281], ["Si", 0.6717, 0.3367, 0.6272], ["Si", 0.8351, 0.6664, 0.6273], ["Si", 0.8336, 0.1667, 0.6283], ["C", 0.1675, 0.6688, 0.6121], ["C", 0.3337, 0.0014, 0.6134], ["C", 0.1687, 0.1667, 0.6139], ["C", 0.3321, 0.4994, 0.614], ["C", 0.5024, 0.8352, 0.6137], ["C", 0.5029, 0.3362, 0.614], ["C", 0.667, 0.6671, 0.6137], ["C", 0.832, 0.9996, 0.6143], ["C", 0.6667, 0.1663, 0.614], ["C", 0.8361, 0.5016, 0.6125], ["C", 1.0, 0.8348, 0.6138], ["C", 0.9997, 0.3321, 0.6134], ["Si", 0.1667, 0.6672, 0.5696], ["Si", 0.3333, 0.0003, 0.5703], ["Si", 0.1671, 0.1664, 0.5705], ["Si", 0.3329, 0.4994, 0.5702], ["Si", 0.5009, 0.834, 0.5702], ["Si", 0.5005, 0.3339, 0.5704], ["Si", 0.6666, 0.6668, 0.5703], ["Si", 0.8326, 0.9997, 0.5706], ["Si", 0.6665, 0.1662, 0.5703], ["Si", 0.8337, 0.5003, 0.5697], ["Si", 0.0001, 0.8338, 0.5704], ["Si", 0.9997, 0.3325, 0.5701], ["C", 0.1667, 0.5, 0.5556], ["C", 0.3333, 0.8333, 0.5556], ["C", 0.1667, 1.0, 0.5556], ["C", 0.3333, 0.3333, 0.5556], ["C", 0.5, 0.6667, 0.5556], ["C", 0.5, 0.1667, 0.5556], ["C", 0.6667, 0.5, 0.5556], ["C", 0.8333, 0.8333, 0.5556], ["C", 0.6667, 1.0, 0.5556], ["C", 0.8333, 0.3333, 0.5556], ["C", 0.0, 0.6667, 0.5556], ["C", 0.0, 0.1667, 0.5556], ["Si", 0.1667, 0.5, 0.5123], ["Si", 0.3333, 0.8333, 0.5123], ["Si", 0.1667, 1.0, 0.5123], ["Si", 0.3333, 0.3333, 0.5123], ["Si", 0.5, 0.6667, 0.5123], ["Si", 0.5, 0.1667, 0.5123], ["Si", 0.6667, 0.5, 0.5123], ["Si", 0.8333, 0.8333, 0.5123], ["Si", 0.6667, 1.0, 0.5123], ["Si", 0.8333, 0.3333, 0.5123], ["Si", 0.0, 0.6667, 0.5123], ["Si", 0.0, 0.1667, 0.5123], ["C", 0.1667, 0.6667, 0.4978], ["C", 0.3333, 0.0, 0.4978], ["C", 0.1667, 0.1667, 0.4978], ["C", 0.3333, 0.5, 0.4978], ["C", 0.5, 0.8333, 0.4978], ["C", 0.5, 0.3333, 0.4978], ["C", 0.6667, 0.6667, 0.4978], ["C", 0.8333, 0.0, 0.4978], ["C", 0.6667, 0.1667, 0.4978], ["C", 0.8333, 0.5, 0.4978], ["C", 0.0, 0.8333, 0.4978], ["C", 0.0, 0.3333, 0.4978], ["Si", 0.1667, 0.6667, 0.4546], ["Si", 0.3333, 0.0, 0.4546], ["Si", 0.1667, 0.1667, 0.4546], ["Si", 0.3333, 0.5, 0.4546], ["Si", 0.5, 0.8333, 0.4546], ["Si", 0.5, 0.3333, 0.4546], ["Si", 0.6667, 0.6667, 0.4546], ["Si", 0.8333, 0.0, 0.4546], ["Si", 0.6667, 0.1667, 0.4546], ["Si", 0.8333, 0.5, 0.4546], ["Si", 0.0, 0.8333, 0.4546], ["Si", 0.0, 0.3333, 0.4546], ["C", 1.0, 0.5, 0.4403], ["C", 0.1667, 0.8333, 0.4403], ["C", 0.0, 0.0, 0.4403], ["C", 0.1667, 0.3333, 0.4403], ["C", 0.3333, 0.6667, 0.4403], ["C", 0.3333, 0.1667, 0.4403], ["C", 0.5, 0.5, 0.4403], ["C", 0.6667, 0.8333, 0.4403], ["C", 0.5, 1.0, 0.4403], ["C", 0.6667, 0.3333, 0.4403], ["C", 0.8333, 0.6667, 0.4403], ["C", 0.8333, 0.1667, 0.4403], ["Si", 1.0, 0.5, 0.3969], ["Si", 0.1667, 0.8333, 0.3969], ["Si", 0.0, 0.0, 0.3969], ["Si", 0.1667, 0.3333, 0.3969], ["Si", 0.3333, 0.6667, 0.3969], ["Si", 0.3333, 0.1667, 0.3969], ["Si", 0.5, 0.5, 0.3969], ["Si", 0.6667, 0.8333, 0.3969], ["Si", 0.5, 1.0, 0.3969], ["Si", 0.6667, 0.3333, 0.3969], ["Si", 0.8333, 0.6667, 0.3969], ["Si", 0.8333, 0.1667, 0.3969], ["C", 0.1667, 0.6667, 0.3825], ["C", 0.3333, 0.0, 0.3825], ["C", 0.1667, 0.1667, 0.3825], ["C", 0.3333, 0.5, 0.3825], ["C", 0.5, 0.8333, 0.3825], ["C", 0.5, 0.3333, 0.3825], ["C", 0.6667, 0.6667, 0.3825], ["C", 0.8333, 0.0, 0.3825], ["C", 0.6667, 0.1667, 0.3825], ["C", 0.8333, 0.5, 0.3825], ["C", 0.0, 0.8333, 0.3825], ["C", 0.0, 0.3333, 0.3825], ["H", 0.1667, 0.6667, 0.358], ["H", 0.3333, 0.0, 0.358], ["H", 0.1667, 0.1667, 0.358], ["H", 0.3333, 0.5, 0.358], ["H", 0.5, 0.8333, 0.358], ["H", 0.5, 0.3333, 0.358], ["H", 0.6667, 0.6667, 0.358], ["H", 0.8333, 0.0, 0.358], ["H", 0.6667, 0.1667, 0.358], ["H", 0.8333, 0.5, 0.358], ["H", 0.0, 0.8333, 0.358], ["H", 0.0, 0.3333, 0.358], ["Si", 0.0006, 0.5012, 0.9999], ["Si", 0.1632, 0.831, 0.0009], ["Si", 0.9988, 0.9995, 0.9997], ["Si", 0.1683, 0.3341, 0.9994], ["Si", 0.3321, 0.6649, 0.0003], ["Si", 0.3319, 0.1651, 0.0006], ["Si", 0.4995, 0.4978, 0.9997], ["Si", 0.6653, 0.8313, 0.999], ["Si", 0.497, 0.9982, 0.0001], ["Si", 0.6661, 0.3316, 0.9993], ["Si", 0.8299, 0.665, 0.0006], ["Si", 0.8317, 0.1633, 0.9994], ["C", 0.1663, 0.6659, 0.0147], ["C", 0.331, 0.998, 0.0144], ["C", 0.1657, 0.1667, 0.0141], ["C", 0.3339, 0.4995, 0.0143], ["C", 0.4991, 0.8322, 0.0137], ["C", 0.4997, 0.332, 0.0141], ["C", 0.6644, 0.6652, 0.0141], ["C", 0.8316, 0.998, 0.0141], ["C", 0.6656, 0.1647, 0.014], ["C", 0.8331, 0.4992, 0.0139], ["C", 0.9974, 0.832, 0.0144], ["C", 0.9993, 0.3326, 0.013], ["Si", 0.1666, 0.6664, 0.0578], ["Si", 0.3329, 0.9996, 0.0577], ["Si", 0.1664, 0.1668, 0.0574], ["Si", 0.3336, 0.4998, 0.0575], ["Si", 0.5, 0.8332, 0.0574], ["Si", 0.5, 0.3331, 0.0574], ["Si", 0.6661, 0.6664, 0.0575], ["Si", 0.8327, 0.9995, 0.0574], ["Si", 0.6664, 0.1661, 0.0574], ["Si", 0.8333, 0.4997, 0.0574], ["Si", 0.9993, 0.8331, 0.0576], ["Si", 0.9998, 0.3331, 0.0571], ["C", 0.1667, 0.5, 0.072], ["C", 0.3333, 0.8333, 0.072], ["C", 0.1667, 1.0, 0.072], ["C", 0.3333, 0.3333, 0.072], ["C", 0.5, 0.6667, 0.072], ["C", 0.5, 0.1667, 0.072], ["C", 0.6667, 0.5, 0.072], ["C", 0.8333, 0.8333, 0.072], ["C", 0.6667, 1.0, 0.072], ["C", 0.8333, 0.3333, 0.072], ["C", 0.0, 0.6667, 0.072], ["C", 0.0, 0.1667, 0.072], ["Si", 0.1667, 0.5, 0.1153], ["Si", 0.3333, 0.8333, 0.1153], ["Si", 0.1667, 1.0, 0.1153], ["Si", 0.3333, 0.3333, 0.1153], ["Si", 0.5, 0.6667, 0.1153], ["Si", 0.5, 0.1667, 0.1153], ["Si", 0.6667, 0.5, 0.1153], ["Si", 0.8333, 0.8333, 0.1153], ["Si", 0.6667, 1.0, 0.1153], ["Si", 0.8333, 0.3333, 0.1153], ["Si", 0.0, 0.6667, 0.1153], ["Si", 0.0, 0.1667, 0.1153], ["C", 0.1667, 0.6667, 0.1298], ["C", 0.3333, 0.0, 0.1298], ["C", 0.1667, 0.1667, 0.1298], ["C", 0.3333, 0.5, 0.1298], ["C", 0.5, 0.8333, 0.1298], ["C", 0.5, 0.3333, 0.1298], ["C", 0.6667, 0.6667, 0.1298], ["C", 0.8333, 0.0, 0.1298], ["C", 0.6667, 0.1667, 0.1298], ["C", 0.8333, 0.5, 0.1298], ["C", 0.0, 0.8333, 0.1298], ["C", 0.0, 0.3333, 0.1298], ["Si", 0.1667, 0.6667, 0.173], ["Si", 0.3333, 0.0, 0.173], ["Si", 0.1667, 0.1667, 0.173], ["Si", 0.3333, 0.5, 0.173], ["Si", 0.5, 0.8333, 0.173], ["Si", 0.5, 0.3333, 0.173], ["Si", 0.6667, 0.6667, 0.173], ["Si", 0.8333, 0.0, 0.173], ["Si", 0.6667, 0.1667, 0.173], ["Si", 0.8333, 0.5, 0.173], ["Si", 0.0, 0.8333, 0.173], ["Si", 0.0, 0.3333, 0.173], ["C", 1.0, 0.5, 0.1873], ["C", 0.1667, 0.8333, 0.1873], ["C", 0.0, 0.0, 0.1873], ["C", 0.1667, 0.3333, 0.1873], ["C", 0.3333, 0.6667, 0.1873], ["C", 0.3333, 0.1667, 0.1873], ["C", 0.5, 0.5, 0.1873], ["C", 0.6667, 0.8333, 0.1873], ["C", 0.5, 1.0, 0.1873], ["C", 0.6667, 0.3333, 0.1873], ["C", 0.8333, 0.6667, 0.1873], ["C", 0.8333, 0.1667, 0.1873], ["Si", 1.0, 0.5, 0.2306], ["Si", 0.1667, 0.8333, 0.2306], ["Si", 0.0, 0.0, 0.2306], ["Si", 0.1667, 0.3333, 0.2306], ["Si", 0.3333, 0.6667, 0.2306], ["Si", 0.3333, 0.1667, 0.2306], ["Si", 0.5, 0.5, 0.2306], ["Si", 0.6667, 0.8333, 0.2306], ["Si", 0.5, 1.0, 0.2306], ["Si", 0.6667, 0.3333, 0.2306], ["Si", 0.8333, 0.6667, 0.2306], ["Si", 0.8333, 0.1667, 0.2306], ["C", 0.1667, 0.6667, 0.2451], ["C", 0.3333, 0.0, 0.2451], ["C", 0.1667, 0.1667, 0.2451], ["C", 0.3333, 0.5, 0.2451], ["C", 0.5, 0.8333, 0.2451], ["C", 0.5, 0.3333, 0.2451], ["C", 0.6667, 0.6667, 0.2451], ["C", 0.8333, 0.0, 0.2451], ["C", 0.6667, 0.1667, 0.2451], ["C", 0.8333, 0.5, 0.2451], ["C", 0.0, 0.8333, 0.2451], ["C", 0.0, 0.3333, 0.2451], ["H", 0.1667, 0.6667, 0.2696], ["H", 0.3333, 0.0, 0.2696], ["H", 0.1667, 0.1667, 0.2696], ["H", 0.3333, 0.5, 0.2696], ["H", 0.5, 0.8333, 0.2696], ["H", 0.5, 0.3333, 0.2696], ["H", 0.6667, 0.6667, 0.2696], ["H", 0.8333, 0.0, 0.2696], ["H", 0.6667, 0.1667, 0.2696], ["H", 0.8333, 0.5, 0.2696], ["H", 0.0, 0.8333, 0.2696], ["H", 0.0, 0.3333, 0.2696], ["O", 0.327, 0.465, 0.7794], ["O", 0.7003, 0.2184, 0.7886], ["O", 0.5622, 0.6105, 0.8419], ["O", 0.0903, 0.0604, 0.7287], ["Sc", 0.9833, 0.6654, 0.9365], ["O", 0.2769, 0.6742, 0.9037], ["Hf", 0.3598, 0.8124, 0.7611], ["Sc", 0.0088, 0.9709, 0.8126], ["O", 0.3312, 0.6741, 0.6635], ["O", 0.9972, 0.0142, 0.6654], ["O", 0.0422, 0.3153, 0.7864], ["Hf", 0.7091, 0.8313, 0.753], ["O", 0.4046, 0.2055, 0.7372], ["O", 0.8998, 0.5002, 0.7285], ["O", 0.526, 0.6737, 0.9099], ["Sc", 0.4976, 0.1736, 0.8071], ["Hf", 0.6857, 0.537, 0.815], ["O", 0.3733, 0.2758, 0.8365], ["O", 0.1077, 0.8184, 0.9027], ["Sc", 0.0478, 0.6786, 0.8106], ["O", 0.6503, 0.2325, 0.8935], ["Hf", 0.0526, 0.2985, 0.8723], ["O", 0.8315, 0.9842, 0.7897], ["O", 0.8238, 0.8151, 0.91], ["O", 0.0345, 0.1636, 0.8346], ["O", 0.5596, 0.3775, 0.784], ["Hf", 0.2626, 0.8384, 0.868], ["O", 0.3021, 0.1477, 0.904], ["O", 0.6178, 0.4511, 0.7179], ["O", 0.1961, 0.1294, 0.7908], ["Hf", 0.4662, 0.2508, 0.8732], ["O", 0.9946, 0.4242, 0.9016], ["O", 0.804, 0.0003, 0.7214], ["O", 0.663, 0.8271, 0.9611], ["Sc", 0.4541, 0.4308, 0.7475], ["O", 0.6792, 0.2158, 0.717], ["O", 0.4323, 0.0546, 0.8501], ["O", 0.4821, 0.8999, 0.7238], ["O", 0.4919, 0.9935, 0.6662], ["Hf", 0.6839, 0.6517, 0.6938], ["O", 0.0058, 0.5013, 0.6634], ["O", 0.6691, 0.3249, 0.9621], ["O", 0.2305, 0.4375, 0.8471], ["O", 0.825, 0.5816, 0.9032], ["O", 0.3744, 0.9888, 0.7822], ["Hf", 0.1576, 0.4541, 0.7515], ["Hf", 0.2272, 0.0346, 0.7534], ["O", 0.6421, 0.3531, 0.8423], ["Hf", 0.23, 0.315, 0.8122], ["O", 0.71, 0.0273, 0.8375], ["Hf", 0.0124, 0.1391, 0.6999], ["Sc", 0.6625, 0.1675, 0.9374], ["O", 0.6693, 0.9941, 0.9133], ["O", 0.1626, 0.638, 0.7764], ["O", 0.1716, 0.8308, 0.6647], ["Sc", 0.6511, 0.0147, 0.6967], ["Sc", 0.3362, 0.3172, 0.9326], ["O", 0.8373, 0.8503, 0.8432], ["Hf", 0.1671, 0.5009, 0.9314], ["Hf", 0.8695, 0.367, 0.6934], ["O", 0.1702, 0.6691, 0.8433], ["Sc", 0.5133, 0.2469, 0.6958], ["O", 0.4723, 0.8082, 0.8561], ["Hf", 0.64, 0.8171, 0.8232], ["Hf", 0.8519, 0.9968, 0.9314], ["O", 0.4969, 0.5122, 0.6665], ["Sc", 0.8216, 0.417, 0.8721], ["Sc", 0.3967, 0.5994, 0.8716], ["O", 0.0461, 0.8415, 0.7825], ["O", 0.9941, 0.0011, 0.9625], ["O", 0.5023, 0.4927, 0.9617], ["O", 0.5471, 0.6564, 0.7283], ["O", 0.4902, 0.9971, 0.9619], ["O", 0.2614, 0.6271, 0.7222], ["O", 0.3555, 0.1799, 0.6659], ["O", 0.8276, 0.7518, 0.7301], ["O", 0.3281, 0.1608, 0.963], ["Sc", 0.593, 0.0246, 0.8723], ["O", 0.8237, 0.1521, 0.9614], ["O", 0.6645, 0.8218, 0.6679], ["Sc", 0.7189, 0.3688, 0.7549], ["O", 0.5341, 0.82, 0.7828], ["O", 0.4091, 0.9493, 0.9059], ["O", 0.8229, 0.6587, 0.9624], ["O", 0.2007, 0.8467, 0.7324], ["Sc", 0.4739, 0.8134, 0.9305], ["Sc", 0.3171, 0.5091, 0.6889], ["O", 0.0142, 0.517, 0.9615], ["O", 0.2421, 0.402, 0.904], ["O", 0.1527, 0.8257, 0.9631], ["O", 0.1055, 0.8804, 0.8449], ["O", 0.8988, 0.3136, 0.8461], ["O", 0.8344, 0.1705, 0.6674], ["O", 0.8705, 0.6054, 0.8441], ["O", 0.1611, 0.3272, 0.6663], ["O", 0.5213, 0.419, 0.904], ["O", 0.8492, 0.5513, 0.7844], ["Hf", 0.9254, 0.7768, 0.8733], ["O", 0.3268, 0.6614, 0.9624], ["Sc", 0.2796, 0.9893, 0.9327], ["Sc", 0.3009, 0.81, 0.6922], ["Sc", 0.9763, 0.7026, 0.7454], ["O", 0.6968, 0.7019, 0.7896], ["O", 0.2698, 0.3772, 0.7246], ["O", 0.9792, 0.1322, 0.9009], ["O", 0.8262, 0.6577, 0.6646], ["Hf", 0.6563, 0.6086, 0.927], ["Hf", 0.8529, 0.1802, 0.8075], ["O", 0.6877, 0.34, 0.6648], ["O", 0.0016, 0.3172, 0.719], ["O", 0.1825, 0.3488, 0.9617]]}, "definitions": "The barrier for holes is the channel's valence edge less the insulator's, and that for electrons is the insulator's conduction edge less the channel's. By our own rule, the glass's valence edge passes over one filled level for every 20 anions, which in oxides usually puts it 0.2 to 0.7 eV under the highest, and with nitrogen can put it further. Its conduction edge passes over up to as many empty levels that are spread over fewer than ten atoms.", "run_times": ["r²SCAN and HSE06 on the channel's crystal (8 atoms): 8 s on 16 vCPUs (Intel Xeon).", "melt, quench and vibrations of the glass with PET-MAD, 6 runs (99 atoms): 1,914 to 2,050 s each on 4 vCPUs (AMD EPYC).", "r²SCAN relaxation of the glass in the DFT code, 6 runs (99 atoms): 105 to 473 s each on 16 vCPUs (AMD EPYC, Intel Xeon).", "levels of the glass in the DFT code, once with HSE06 and twice with dielectric-dependent PBE0, 6 runs (99 atoms): 345 to 867 s each on 16 vCPUs (AMD EPYC, Intel Xeon).", "melt and quench of the insulator on the channel with PET-MAD, 10 runs (279 atoms): 714 to 1,307 s each on 16 vCPUs (AMD EPYC, Intel Xeon).", "r²SCAN relaxation of the stack in the DFT code, 10 runs (375 atoms): 202 to 486 s each on 16 vCPUs (AMD EPYC)."]}